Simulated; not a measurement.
{"formula": "BiMgSc2O6", "space_group": "R3", "property": "magnetic ground state among collinear orders", "method": {"name": "r²SCAN", "program": "dft", "known_error": "On insulators without a U in our tests, it told rightly whether a magnet has a net moment or is an antiferromagnet in 124 of 135, missed measured ordered moments by 0.4 μB on average, and gave an order to 9 of 22 that really have none. Its competing phases and elements may have used any of our builds. Put on one zero, their energies agreed within 0.13 meV per atom in nine of ten, but about one magnetic run in fifty ended in another state."}, "notes": ["The moments are spins alone, and a site's is that within a sphere whose radius is about 0.4 of its atom's shortest bond.", "A label such as O1 counts that element's sites, in the structure's order.", "The values with spin–orbit coupling rest on a further run, with no atom moved and the spins started along c. All the others leave it out."], "caution": "Some of these results are doubtful; see the notes after them.", "structure": {"cell": {"a": 5.435, "c": 14.383}, "sites": [["Bi", "3a", 0, 0, 0], ["Mg", "3a", 0, 0, 0.4944], ["Sc", "3a", 0, 0, 0.2809], ["Sc", "3a", 0, 0, 0.7875], ["O", "9b", 0.008, 0.7019, 0.8868], ["O", "9b", 0.0313, 0.395, 0.055]], "relaxed_in": "r²SCAN", "starting_structure": "a calculated one from the Alexandria database"}, "values": {"magnetic_order": "antiferromagnetic", "kind_of_order_is_decided_in_this_method": true, "net_moment_μB_per_formula_unit": 0.0, "site_moments_μB": {"Bi": [0.11, -0.11], "O1": [0.06, -0.06], "O2": [0.17, -0.17]}, "with_spin_orbit": {"sizes_of_spin_moments_μB": {"O": {"from": 0.06, "to": 0.17}}}, "without_it_on_the_same_k_points": {"sizes_of_spin_moments_μB": {"O": {"from": 0.06, "to": 0.17}}}, "list_of_orders": [{"order": "the ground state's order (spins opposed in none of the O2–O2 pairs at 2.71 Å and all at 4.82 Å)", "energy_meV_per_magnetic_atom": -2.7}, {"order": "spins opposed in 2/3 of the O2–O2 pairs at 2.71 Å and 2/3 at 4.82 Å (0.2 μB on only 2/3 of the O)", "energy_meV_per_magnetic_atom": -0.6}, {"order": "parallel spins", "energy_meV_per_magnetic_atom": 0}, {"order": "spins opposed in 2/3 of the O2–O2 pairs at 2.71 Å and 1/3 at 4.82 Å", "energy_meV_per_magnetic_atom": 0.4}]}, "ground_state": {"method": "r²SCAN", "program": "dft", "energy_above_hull_meV_per_atom": 98}, "notes_on_the_results": {"notes": ["By their coarse meshes of k-points, the list's energies can be several meV off.", "Spins are parallel out to 3.58 Å, and opposed in all of the Bi–O2 pairs at 4.41 Å and in none at 4.67 Å.", "This is the lowest state found from seven collinear starts. The list's distances and energies, per magnetic atom, are from rougher runs with fewer k-points, on the structure relaxed from parallel spins. With the full k-points, and relaxed only where that promised a gain, this state lies 2.7 meV per magnetic atom below parallel spins. Relaxing this order promised next to no gain, so its structure is the one to which the parallel start relaxed. The list leaves out the state without moments, which lies at +20. In the list, the state at 0 is a metal. The atoms that count as magnetic here are all of the Bi and half of the O.", "Where a spin is spread over several atoms, as here, the gap in r²SCAN was typically about half of HSE06's in our tests.", "By the formula's charges, its Bi has a partly filled s shell, so in the real crystal those ions may split into two valences, and have no moments. In our tests the lowest forms of BaBiO₃, SrBiO₃ and BiO₂ had two Bi sites and no moments."]}}